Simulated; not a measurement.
{"formula": "La2Ag2O2TeS", "space_group": "P4mm", "property": "infrared spectrum", "method": {"name": "r²SCAN, from the harmonic vibrations at Γ and the Born charges", "program": "dft", "known_error": "In our tests of r²SCAN on 200 measured infrared and Raman lines of 41 crystals, half of the frequencies were within 1.6% and nine in ten within 7%, soft ones worst, but no intensity was compared with a measurement."}, "notes": ["By symmetry, the optical modes are 2B1, seen in Raman spectra alone; and 5A1 + 7E, seen in both Raman and infrared spectra.", "Only a few kinds of bond are examined in naming a mode's motion, so it may also stretch others.", "The lines are at their harmonic, transverse frequencies. Stability away from Γ wasn't calculated. Intensities are areas, averaged over directions and for a mole of the formula as it's written. A relative one has the largest as 100, and is null where symmetry forbids the line. Brackets give the direction of the field that is absorbed. Only the main shares of the kinetic energy are given.", "The values leave out spin–orbit coupling.", "The remaining notes are on the crystal's structure and ground state.", "r²SCAN puts Cu's and Ag's filled d levels too high, so such a compound's gap is typically 0.6 to 1.1 eV too narrow, and can close.", "With spin–orbit coupling a gap in r²SCAN is usually too narrow, so it needn't be nearer the real one than the gap without."], "values": {"infrared_active_lines": 12, "strongest_line_cm-1": 284, "its_intensity_km_per_mol": 2723, "total_intensity_km_per_mol": 5825, "highest_polar_longitudinal_frequency_cm-1": 518, "lines": [{"frequency_cm-1": 40, "symmetry": "E (⊥ c)", "relative_intensity": 0, "raman_active": true, "kinetic_energy": "Ag 64%, La 32%"}, {"frequency_cm-1": 65, "symmetry": "B1", "relative_intensity": null, "raman_active": true, "kinetic_energy": "Ag 100%"}, {"frequency_cm-1": 77, "symmetry": "E (⊥ c)", "relative_intensity": 6, "raman_active": true, "kinetic_energy": "Te 60%, Ag 21%, La 18%"}, {"frequency_cm-1": 82, "symmetry": "A1 (∥ c)", "relative_intensity": 2, "raman_active": true, "kinetic_energy": "La 51%, Ag 35%"}, {"frequency_cm-1": 97, "symmetry": "E (⊥ c)", "relative_intensity": 13, "raman_active": true, "kinetic_energy": "Ag 61%, S 25%"}, {"frequency_cm-1": 120, "symmetry": "E (⊥ c)", "relative_intensity": 0, "raman_active": true, "kinetic_energy": "La 94%"}, {"frequency_cm-1": 129, "symmetry": "A1 (∥ c)", "relative_intensity": 5, "raman_active": true, "kinetic_energy": "Te 64%, Ag 31%"}, {"frequency_cm-1": 146, "symmetry": "E (⊥ c)", "relative_intensity": 16, "raman_active": true, "kinetic_energy": "S 67%, Ag 21%"}, {"frequency_cm-1": 178, "symmetry": "A1 (∥ c)", "relative_intensity": 2, "raman_active": true, "kinetic_energy": "La 85%"}, {"frequency_cm-1": 218, "symmetry": "A1 (∥ c)", "relative_intensity": 13, "raman_active": true, "kinetic_energy": "S 76%"}, {"frequency_cm-1": 284, "symmetry": "E (⊥ c)", "relative_intensity": 100, "raman_active": true, "kinetic_energy": "O 91%", "motion": "stretches La–O"}, {"frequency_cm-1": 300, "symmetry": "B1", "relative_intensity": null, "raman_active": true, "kinetic_energy": "O 100%", "motion": "stretches La–O"}, {"frequency_cm-1": 409, "symmetry": "E (⊥ c)", "relative_intensity": 1, "raman_active": true, "kinetic_energy": "O 100%", "motion": "stretches La–O"}, {"frequency_cm-1": 434, "symmetry": "A1 (∥ c)", "relative_intensity": 55, "raman_active": true, "kinetic_energy": "O 89%", "motion": "stretches La–O"}]}, "structure": {"cell": {"a": 4.154, "c": 9.546}, "sites": [["Ag", "2c", 0.5, 0, 0], ["La", "1a", 0, 0, 0.3389], ["La", "1b", 0.5, 0.5, 0.589], ["O", "2c", 0.5, 0, 0.4658], ["Te", "1a", 0, 0, 0.7891], ["S", "1b", 0.5, 0.5, 0.1791]], "relaxed_in": "r²SCAN", "starting_structure": "a calculated one from the Open Quantum Materials Database"}, "ground_state": {"method": "r²SCAN", "program": "dft", "energy_above_hull_meV_per_atom": 39, "magnetic_order": "none"}, "notes_on_the_results": {"notes": ["The Born charges, as means over directions and each element's atoms, are 1.02 for Ag, 4.71 for La, −3.34 for O, −2.15 for Te and −2.63 for S."]}, "run_times": {"this_property": ["r²SCAN DFPT Γ-point phonons, permittivity and Born charges with their ground state (8 atoms, 100 k-points, further k-points of its own for the field's response): 62 s on 16 vCPUs (Intel Xeon)."]}}